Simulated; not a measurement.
{"title": "On LaCl₃(10-10), one La atom takes 2 Me₂amd in exchange for the surface's halide", "sort": "ligand exchange", "process": "A model of a step in thermal atomic layer etching. Materials and reagents are varied systematically, so this pair needn't be a known or workable etch.", "surface": "LaCl₃(10-10). The reacting atom is one of the top La atoms, chosen for its low coordination. It starts with 8 Cl as neighbours, of which no Cl is terminal.", "notation": "Each energy is that of its equation's right side less the left, so it's negative where energy is released. What isn't in square brackets is a gas. Me₂amd is N,N'-dimethylacetamidinate.", "series": [{"series": "On chlorides, heavier halides and chlorinated surfaces, a metal atom takes 2 Me₂amd in exchange for the surface's halide", "what_changes": "the surface", "here": "LaCl₃(10-10)"}, {"series": "On LaCl₃(10-10), one La atom takes 2 of an anionic ligand in exchange for the surface's halide", "what_changes": "the ligand", "here": "Me₂amd"}, {"series": "On LaCl₃(10-10), one La atom takes one Me₂amd after another", "what_changes": "their number", "here": 2}], "method": {"slab": "The slab was cut from the crystal, at r²SCAN+rVV10's lattice, as a stoichiometric and nonpolar one whose ending the learned potential PET-MAD chose. Both its sides were relaxed in r²SCAN+rVV10 before its lowest atoms were held. For this record DFT relaxed all but the 24 held atoms of the slab's 96 (La₂₄Cl₇₂), in a periodic cell of 14.92 by 15.09 Å at 60° (1.96 nm²) that is 32.5 Å high.", "dft": "Plane-wave PAW DFT in our DFT code, with a cutoff of 570 eV (around which the plane waves fade out), the Γ point alone, Gaussian smearing of 0.02 eV and a dipole correction. Each gas is one molecule in a box, at the same cutoff. Structures were converged on r²SCAN+rVV10's own forces, to 0.03 eV/Å unless a doubt says otherwise, by our optimiser, in which a learned potential only chooses the next point. Each energy is then a single point with a search for lower electronic states, magnetic ones included. The values in HSE06-D3(BJ), rev-vdW-DF2, RPBE and ωB97M-V are such single points on r²SCAN+rVV10's structures, and not those methods' own minima or saddles. RPBE has no dispersion term, so can put a state that dispersion binds, as it does a large adsorbed molecule, far too high.", "search": "Each changed surface was searched with the potential PET-MAD-S 1.6, learned from r²SCAN without spin, with D3(BJ) added, in 144 to 480 relaxations from random starts, short hot dynamics, ligands placed anew and hops of anions. Only forms in which every ligand is whole and bonded to the reacting atom, and no other metal atom has moved by over 1.6 Å, were counted. Those counts include a deeper search, from new starts and with more moves of anions, for the surface with 2 Me₂amd on its La atom and 2 Cl fewer and the surface without its La atom and 3 Cl. The vacancy was also searched without the limit on moves, which gained 0.1 eV at most. Molecules' shapes and spins were searched with the learned potential OrbMol-v2. DFT relaxed the lowest one or few of each, and its own lowest is given. A lower form may exist.", "crystal": "The bulk crystal is LaCl₃ in the space group P6_3/m, relaxed in r²SCAN+rVV10, with a 4×4×5 mesh of k-points."}, "known_errors": ["This sort missed our check against the temperatures at which chlorosilanes and TiCl₄ begin to etch fluoride powders, which tests only an order. Over 17 cases, the energy of an atom's whole removal from one flat face in r²SCAN+rVV10 put 28 of 38 like pairs (74%) in the measured order, where the mark was 75% and chance gives 50%. Those cases rest on seven slabs, and no other ligand or sort of surface was tested.", "A search with twice the effort and another seed led DFT to a form of one of the changed surfaces over 0.1 eV lower in 11 of 46 repeated cases (by up to 1.33 eV). Those repeats were made without any deeper search. On halides, slabs with 1.5 to 2.1 times the atoms changed 12 cases' energies by 0.076 eV on average (2.1% of their mean size), and by at most 0.22. VASP, on the same structures and where it found the same total moments, changed 26 cases' energies by 0.035 eV on average (1.3% of their mean size), and by at most 0.18. A finer k-mesh changed 24 cases' energies by 0.007 eV on average (0.2% of their mean size), and by at most 0.08.", "With two or more ligands on the atom, one search alone can miss a far lower form. ", "Molecules and crystals passed our check of the changes between like cases, against measured or tabulated enthalpies, which include the vibrations that these energies lack. r²SCAN+rVV10's mean errors, with their shares of the enthalpies' mean size, were 0.17 eV (5%) for 19 sublimations of halides, 0.10 eV (9%) for 13 gaseous dimers and adducts, 0.31 eV (33%) for 9 gas reactions that each exchange two to four F for Cl (half of it from InF₃ alone) and 0.33 eV (35%) for 4 reactions that form gaseous acetylacetonates. In the first two groups its values mostly lie above the enthalpies. On r²SCAN+rVV10's structures the four shares were 4, 8, 50 and 52% in HSE06-D3(BJ); 11, 10, 39 and 46% in rev-vdW-DF2; 43, 42, 41 and 53% in RPBE; 4, 5, 35 and 24% in ωB97M-V.", "Energies are electronic ones, extrapolated to no smearing, with no zero-point, thermal or entropy terms and no spin–orbit coupling. They hold for this slab and coverage, and the slab's size wasn't varied for this case.", "These are differences between minima. No barrier was calculated, nor any decomposition of the ligands, and each gas is the one written molecule, though some would condense or form larger ones."], "values": [{"quantity": "energy to take up the last ligand from its acid", "definition": "[the surface with 1 Me₂amd on its La atom and 1 Cl fewer] + H(Me₂amd) → [the surface with 2 Me₂amd on its La atom and 2 Cl fewer] + HCl", "eV": {"r²SCAN+rVV10": 0.53, "HSE06-D3(BJ)": 0.49, "rev-vdW-DF2": 0.47, "RPBE": 1.24, "ωB97M-V": 0.52}, "agreement": "The 4 methods with dispersion agree on the sign, and span 0.06 eV, or 11% of r²SCAN+rVV10's value. RPBE, without dispersion, has the same sign as r²SCAN+rVV10."}, {"quantity": "energy for the atom to leave with its ligands", "definition": "[the surface with 2 Me₂amd on its La atom and 2 Cl fewer] → [the surface without its La atom and 3 Cl] + LaCl(Me₂amd)₂", "eV": {"r²SCAN+rVV10": 4.63, "HSE06-D3(BJ)": 4.79, "rev-vdW-DF2": 4.21, "RPBE": 0.87, "ωB97M-V": 5.13}, "agreement": "The 4 methods with dispersion agree on the sign, and span 0.92 eV, or 20% of r²SCAN+rVV10's value. RPBE, without dispersion, has the same sign as r²SCAN+rVV10."}, {"quantity": "energy for the atom to leave as its plain halide", "definition": "[the starting surface] → [the surface without its La atom and 3 Cl] + LaCl₃", "eV": {"r²SCAN+rVV10": 4.93, "HSE06-D3(BJ)": 5.1, "rev-vdW-DF2": 4.51, "RPBE": 2.21, "ωB97M-V": 5.44}, "agreement": "The 4 methods with dispersion agree on the sign, and span 0.93 eV, or 19% of r²SCAN+rVV10's value. RPBE, without dispersion, has the same sign as r²SCAN+rVV10."}, {"quantity": "energy of the whole removal from this site", "definition": "[the starting surface] + 2 H(Me₂amd) → [the surface without its La atom and 3 Cl] + LaCl(Me₂amd)₂ + 2 HCl", "eV": {"r²SCAN+rVV10": 5.69, "HSE06-D3(BJ)": 5.8, "rev-vdW-DF2": 5.18, "RPBE": 3.23, "ωB97M-V": 6.11}, "agreement": "The 4 methods with dispersion agree on the sign, and span 0.93 eV, or 16% of r²SCAN+rVV10's value. RPBE, without dispersion, has the same sign as r²SCAN+rVV10."}, {"quantity": "energy of the whole removal from the bulk crystal", "definition": "[one La atom's share of the bulk crystal] + 2 H(Me₂amd) → LaCl(Me₂amd)₂ + 2 HCl", "eV": {"r²SCAN+rVV10": 4.26, "HSE06-D3(BJ)": 4.35, "rev-vdW-DF2": 3.86, "RPBE": 2.52, "ωB97M-V": 4.47}, "agreement": "The 4 methods with dispersion agree on the sign, and span 0.61 eV, or 14% of r²SCAN+rVV10's value. RPBE, without dispersion, has the same sign as r²SCAN+rVV10."}], "notes": ["With 2 Me₂amd, a ligand is mainly bonded to a neighbouring La atom."], "states": {"about": "All of these are r²SCAN+rVV10's, unless a key names another method. An atom's number is its place in the cell, and a bonded neighbour is any atom within about 1.3 times the sum of the covalent radii. A slab's gap and edges are those of the whole thin slab at its k-points, surface states and underside included, so they aren't the material's own. Where a molecule has no bound empty level, its LUMO is a state of its box. The dipole is the whole cell's, and is positive where its positive end is on top. Numbers differ from state to state. Positions are those of the reacting atom, its ligands and their bonded neighbours, or of the atoms around a vacancy, with the vacuum along +z.", "each": [{"state": "the starting surface", "formula": "La₂₄Cl₇₂", "bonded_neighbours_Å": {"La22": "8 Cl at 2.87 to 3.00"}, "bonds_that_tie_it_to_the_surface_Å": {"La22": [2.87, 2.87, 2.89, 2.93, 2.95, 2.95, 3.0, 3.0]}, "bader_charges_e": {"La22": 2.14}, "gap_eV": {"r²SCAN+rVV10": 4.34, "HSE06-D3(BJ)": 5.71}, "band_edges_from_the_vacuum_eV": {"r²SCAN+rVV10": {"highest_filled": -8.01, "lowest_empty": -3.68}, "HSE06-D3(BJ)": {"highest_filled": -8.57, "lowest_empty": -2.87}}, "dipole_e_Å": -0.01, "positions_Å": "La22 11.19 1.09 16.20; Cl56 10.42 -1.09 14.37; Cl57 13.23 -1.09 16.48; Cl65 12.98 1.09 13.88; Cl75 10.42 3.28 14.37; Cl76 13.23 3.28 16.48; Cl77 8.31 1.09 15.90; Cl85 10.32 -1.09 17.85; Cl89 10.31 3.28 17.85"}, {"state": "the surface with 1 Me₂amd on its La atom and 1 Cl fewer", "formula": "La₂₄C₄H₉N₂Cl₇₁", "other_starts_relaxed_by_dft_lie_higher_by_eV": [0.1, 0.1], "bonded_neighbours_Å": {"La22": "N100 2.43, N96 2.69, Cl76 2.94, Cl84 2.95, Cl65 3.00, Cl75 3.00, Cl57 3.05, Cl56 3.07, Cl88 3.10, C98 2.98"}, "bonds_that_tie_it_to_the_surface_Å": {"La22": [2.94, 2.95, 3.0, 3.0, 3.05, 3.07, 3.1]}, "ligands'_bonds_to_metal_atoms_Å": ["Me₂amd: N96–La20 2.78, N96–La22 2.69, C98–La22 2.98, N100–La22 2.43"], "rise_from_its_starting_place_Å": 0.16, "bader_charges_e": {"La22": 2.13, "N96": -1.27, "N100": -1.33, "sum over the ligands": -0.59}, "gap_eV": {"r²SCAN+rVV10": 3.05, "HSE06-D3(BJ)": 4.42}, "dipole_e_Å": 0.71}, {"state": "the surface with 2 Me₂amd on its La atom and 2 Cl fewer", "formula": "La₂₄C₈H₁₈N₄Cl₇₀", "other_starts_relaxed_by_dft_lie_higher_by_eV": [0.22, 0.39], "bonded_neighbours_Å": {"La22": "N110 2.45, N114 2.46, N95 2.87, C112 2.86, Cl76 2.89, Cl75 2.96, Cl87 3.04, Cl65 3.07, Cl56 3.16, Cl57 3.21"}, "bonds_that_tie_it_to_the_surface_Å": {"La22": [2.89, 2.96, 3.04, 3.07, 3.16, 3.21]}, "ligands'_bonds_to_metal_atoms_Å": ["Me₂amd: N95–La20 2.55, N95–La22 2.87, C97–La20 2.91, N99–La20 2.43", "Me₂amd: N110–La22 2.45, C112–La22 2.86, N114–La22 2.46"], "rise_from_its_starting_place_Å": 0.31, "bader_charges_e": {"La22": 2.12, "N95": -1.28, "N99": -1.32, "N110": -1.3, "N114": -1.3, "sum over the ligands": -1.21}, "gap_eV": {"r²SCAN+rVV10": 2.43, "HSE06-D3(BJ)": 3.73}, "band_edges_from_the_vacuum_eV": {"r²SCAN+rVV10": {"highest_filled": -5.2, "lowest_empty": -2.78}, "HSE06-D3(BJ)": {"highest_filled": -5.71, "lowest_empty": -1.98}}, "dipole_e_Å": 1.03, "positions_Å": "La20 11.21 5.54 16.36; La22 11.24 1.32 16.51; Cl56 10.36 -1.06 14.62; Cl57 13.06 -1.32 16.57; Cl65 12.94 1.05 13.97; Cl75 10.38 3.33 14.52; Cl76 13.30 3.33 16.42; Cl87 8.26 1.08 15.94; N95 10.43 3.68 17.93; C96 9.11 3.21 18.37; C97 11.23 4.16 18.92; C98 11.05 3.75 20.35; N99 12.13 5.04 18.55; C100 13.11 5.57 19.47; H101 8.43 3.20 17.53; H102 8.67 3.87 19.13; H103 9.14 2.19 18.78; H104 10.44 4.48 20.89; H105 12.02 3.70 20.85; H106 10.57 2.77 20.42; H107 12.65 6.07 20.33; H108 13.77 4.78 19.85; H109 13.73 6.29 18.95; N110 12.30 1.11 18.71; C111 13.60 1.34 19.30; C112 11.60 0.03 19.04; C113 12.10 -0.94 20.07; N114 10.47 -0.13 18.34; C115 9.64 -1.28 18.55; H116 14.00 2.29 18.93; H117 13.54 1.41 20.40; H118 14.33 0.56 19.05; H119 12.32 -0.42 21.00; H120 11.40 -1.74 20.27; H121 13.05 -1.37 19.72; H122 9.23 -1.35 19.57; H123 8.79 -1.25 17.86; H124 10.16 -2.26 18.39"}, {"state": "H(Me₂amd)", "formula": "C₄H₁₀N₂", "other_starts_relaxed_by_dft_lie_higher_by_eV": [0.05], "bonded_neighbours_Å": {"H1": "N2 1.00"}, "bader_charges_e": {"H1": 0.39, "N6": -1.24}}, {"state": "HCl", "formula": "HCl", "bonded_neighbours_Å": {"H1": "Cl2 1.28"}, "bader_charges_e": {"H1": 0.29, "Cl2": -0.29}}, {"state": "the surface without its La atom and 3 Cl", "formula": "La₂₃Cl₆₉", "other_starts_relaxed_by_dft_lie_higher_by_eV": [0.01, 0.19, 0.56], "bonded_neighbours_Å": {"Cl55": "La13 2.77, La14 2.88", "Cl73": "La21 2.77, La20 2.88", "Cl63": "La17 2.80, La16 2.80", "Cl85": "La20 2.76, La16 2.98", "Cl81": "La14 2.76, La17 2.98", "La14": "Cl81 2.76, Cl54 2.85, Cl55 2.88, Cl59 2.89, Cl82 2.90, Cl56 2.90, Cl76 2.94", "La20": "Cl85 2.76, Cl61 2.85, Cl73 2.88, Cl84 2.89, Cl68 2.89, Cl70 2.90, Cl69 2.93", "La16": "9 Cl at 2.80 to 3.09"}, "gap_eV": {"r²SCAN+rVV10": 4.16, "HSE06-D3(BJ)": 5.48}, "dipole_e_Å": 0.16, "positions_Å": "La14 18.58 9.74 15.98; La16 22.20 16.32 14.21; La20 18.58 18.67 15.98; Cl55 17.50 12.23 15.02; Cl63 20.38 14.20 14.05; Cl73 17.50 16.18 15.02; Cl81 20.50 11.62 16.61; Cl85 20.50 16.79 16.61"}, {"state": "LaCl(Me₂amd)₂", "formula": "LaC₈H₁₈N₄Cl", "bonded_neighbours_Å": {"La1": "N22 2.47, N7 2.47, N3 2.47, N18 2.47, Cl2 2.66, C5 2.90, C20 2.90"}, "bader_charges_e": {"La1": 2.12, "Cl2": -0.77, "N3": -1.32, "N7": -1.31, "N18": -1.32, "N22": -1.31}, "homo_lumo_gap_eV": {"r²SCAN+rVV10": 3.84, "HSE06-D3(BJ)": 4.45}, "positions_Å": "La1 9.90 10.15 10.13; Cl2 12.50 10.56 9.75; N3 8.41 10.40 8.17; C4 7.74 11.37 7.34; C5 8.19 9.10 8.03; C6 7.27 8.52 6.99; N7 8.85 8.30 8.88; C8 8.66 6.87 8.80; H9 7.99 11.27 6.28; H10 6.64 11.33 7.42; H11 8.04 12.37 7.65; H12 6.46 7.97 7.47; H13 7.81 7.81 6.36; H14 6.83 9.29 6.36; H15 9.26 6.39 9.58; H16 7.62 6.56 8.96; H17 8.99 6.45 7.84; N18 8.71 11.70 11.64; C19 8.13 13.02 11.73; C20 8.59 10.82 12.63; C21 7.88 11.12 13.92; N22 9.15 9.63 12.42; C23 9.07 8.61 13.44; H24 7.04 13.00 11.86; H25 8.55 13.61 12.55; H26 8.33 13.56 10.81; H27 8.56 11.01 14.76; H28 7.07 10.40 14.08; H29 7.46 12.12 13.94; H30 9.58 7.71 13.09; H31 9.55 8.90 14.38; H32 8.04 8.32 13.68"}, {"state": "LaCl₃", "formula": "LaCl₃", "bonded_neighbours_Å": {"La1": "Cl3 2.58, Cl4 2.58, Cl2 2.58"}, "bader_charges_e": {"La1": 2.07, "Cl4": -0.69}}]}, "run_times": ["r²SCAN+rVV10 relaxation in our DFT code, with the learned potential PET-MAD choosing the steps, 15 runs (92 to 124 atoms): 38 to 484 s each on 16 vCPUs (AMD EPYC, Intel Xeon).", "r²SCAN+rVV10 single point in our DFT code, with a search for lower electronic states, 15 runs (92 to 124 atoms): 76 to 391 s each on 16 vCPUs (AMD EPYC, AMD EPYC 9755, Intel Xeon).", "search for low forms with the learned potential PET-MAD and D3(BJ), 7 runs (92 to 124 atoms): 737 to 2,920 s each on 16 vCPUs (AMD EPYC, Intel Xeon).", "search for low forms with the learned potential PET-MAD and D3(BJ) (96 atoms): 1,406 s on 32 vCPUs (AMD EPYC).", "rev-vdW-DF2 single point in our DFT code, with a search for lower electronic states, 5 runs (92 to 124 atoms): 58 to 206 s each on 16 vCPUs (AMD EPYC, AMD EPYC 9755).", "RPBE single point in our DFT code, with a search for lower electronic states, 5 runs (92 to 124 atoms): 40 to 145 s each on 16 vCPUs (AMD EPYC, AMD EPYC 9755, Intel Xeon 6975P-C).", "HSE06-D3(BJ) single point in our DFT code, with a search for lower electronic states, 3 runs (92 to 96 atoms): 18 to 22 s each on one H200.", "ωB97M-V single point in our DFT code, with a search for lower electronic states, 3 runs (96 to 124 atoms): 46 to 71 s each on one H100.", "HSE06-D3(BJ) single point in our DFT code, with a search for lower electronic states, 2 runs (110 to 124 atoms): 21 to 22 s each on one H100.", "search for a molecule's low forms with the learned potential OrbMol-v2, 4 runs (2 to 32 atoms): 9 to 137 s each on 8 vCPUs (AMD EPYC).", "r²SCAN+rVV10 relaxation of a molecule in our DFT code, with the learned potential OrbMol-v2 choosing the steps, 5 runs (2 to 32 atoms): 13 to 110 s each on 16 vCPUs (AMD EPYC).", "r²SCAN+rVV10 single point of a molecule in our DFT code, with a search for lower electronic states, 4 runs (2 to 16 atoms): 37 to 47 s each on 8 vCPUs (AMD EPYC).", "rev-vdW-DF2 single point of a molecule in our DFT code, with a search for lower electronic states, 3 runs (2 to 16 atoms): 21 to 47 s each on 8 vCPUs (AMD EPYC).", "RPBE single point of a molecule in our DFT code, with a search for lower electronic states, 3 runs (2 to 16 atoms): 9 to 29 s each on 8 vCPUs (AMD EPYC).", "HSE06-D3(BJ) single point of a molecule in our DFT code, with a search for lower electronic states (16 atoms): 27 s on 16 vCPUs (AMD EPYC).", "ωB97M-V single point of a molecule in our DFT code, with a search for lower electronic states (16 atoms): 129 s on 16 vCPUs (AMD EPYC).", "HSE06-D3(BJ) single point of a molecule in our DFT code, with a search for lower electronic states, 2 runs (2 to 4 atoms): 17 to 31 s each on 8 vCPUs (AMD EPYC).", "ωB97M-V single point of a molecule in our DFT code, with a search for lower electronic states, 2 runs (2 to 4 atoms): 60 to 78 s each on 8 vCPUs (AMD EPYC).", "ωB97M-V single point in our DFT code, with a search for lower electronic states, 2 runs (92 atoms): 45 to 48 s each on one H200.", "r²SCAN+rVV10 single point of a molecule in our DFT code, with a search for lower electronic states (32 atoms): 108 s on 16 vCPUs (Intel Xeon 6975P-C).", "rev-vdW-DF2 single point of a molecule in our DFT code, with a search for lower electronic states (32 atoms): 96 s on 16 vCPUs (Intel Xeon).", "RPBE single point of a molecule in our DFT code, with a search for lower electronic states (32 atoms): 42 s on 16 vCPUs (AMD EPYC 9755).", "HSE06-D3(BJ) single point of a molecule in our DFT code, with a search for lower electronic states (32 atoms): 15 s on one H100.", "ωB97M-V single point of a molecule in our DFT code, with a search for lower electronic states (32 atoms): 37 s on one H100.", "r²SCAN+rVV10 single point of the bulk crystal in our DFT code, with a search for lower electronic states (8 atoms): 7 s on 16 vCPUs (AMD EPYC).", "rev-vdW-DF2 single point of the bulk crystal in our DFT code, with a search for lower electronic states (8 atoms): 5 s on 16 vCPUs (AMD EPYC).", "RPBE single point of the bulk crystal in our DFT code, with a search for lower electronic states (8 atoms): 5 s on 16 vCPUs (AMD EPYC).", "HSE06-D3(BJ) single point of the bulk crystal in our DFT code, with a search for lower electronic states (8 atoms): 97 s on 16 vCPUs (AMD EPYC).", "ωB97M-V single point of the bulk crystal in our DFT code, with a search for lower electronic states (8 atoms): 18 s on one H200."]}